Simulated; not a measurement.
{"formula": "Fr2KSbBr6", "space_group": "Fm-3m", "property": "electric field gradients and quadrupole couplings", "method": {"name": "r²SCAN+rVV10", "program": "dft", "known_error": "In our tests on 74 crystals, 83 quadrupole couplings of various elements lay typically 10% from the measured ones, and within 25% four times in five, though small ones can be far off."}, "notes": ["The gradients are for atoms at rest. Vzz is the tensor's principal value of largest size. A coupling is the size of eQVzz/h, for the isotope's tabulated quadrupole moment Q (Stone, IAEA, INDC(NDS)-0833, 2021).", "Spin–orbit coupling is left out, which can move the gradients at and beside Sb. In our tests it moved some heavy elements' by next to nothing, and Bi's in Bi₂Se₃ by over half.", "The remaining notes are on the crystal's structure and ground state.", "Nearly all the compounds of Fr from which the hull is built are copies of like elements' compounds, so a missing competing phase is likelier than usual.", "The gap of a halide in r²SCAN+rVV10 is typically 25 to 35% too narrow, by our tests.", "With spin–orbit coupling a gap in r²SCAN+rVV10 is usually too narrow, so it needn't be nearer the real one than the gap without."], "values": {"sites": {"Fr": {"Vzz_1e21_V_per_m2": 0.0}, "K": {"Vzz_1e21_V_per_m2": 0.0}, "Sb": {"Vzz_1e21_V_per_m2": 0.0}, "Br": {"Vzz_1e21_V_per_m2": 21.3, "asymmetry": 0.0, "Vzz_axis": "along ⟨100⟩ (along its bonds to K and Sb)", "isotope": "79Br", "quadrupole_coupling_size_MHz": 159, "highest_NQR_line_MHz": 79.5}}}, "structure": {"cell": {"a": 11.683}, "sites": [["Fr", "8c", 0.25, 0.25, 0.25], ["K", "4a", 0, 0, 0], ["Sb", "4b", 0.5, 0.5, 0.5], ["Br", "24e", 0.2619, 0, 0]], "relaxed_in": "r²SCAN+rVV10", "starting_structure": "a guess, made by putting other elements into another crystal's structure, with its cell estimated from like compounds, by learned potentials and a fit to DFT's volumes"}, "ground_state": {"method": "r²SCAN+rVV10", "program": "dft", "energy_above_hull_meV_per_atom": 35, "magnetic_order": "none"}, "notes_on_the_results": {"notes": ["Among the atoms of Br, Vzz lies along 3 different directions.", "By Löwdin's projections, Br's p orbital along the axis of Vzz holds 1.69 electrons, and the two across it 1.94 each on average. These counts move charge from anions to cations, so they compare only between sites with like neighbours, and to about 0.03 electron. In our tests such counts followed large changes of a gradient, but not always those of about 10%."]}, "run_times": {"this_property": ["r²SCAN+rVV10 single point with electric field gradients (10 atoms, 5×5×5 k-mesh): 23 s on 4 vCPUs (Intel Xeon).", "r²SCAN+rVV10 single point (10 atoms, 5×5×5 k-mesh): 29 s on 4 vCPUs (Intel Xeon).", "Together these used 3.5 vCPU-minutes."]}}